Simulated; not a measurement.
{"formula": "C4H11NO4", "space_group": "Pca2_1", "property": "spin–orbit splittings at the band edges", "method": {"name": "r²SCAN with spin–orbit coupling", "program": "dft", "known_error": "In our tests on 11 semiconductors with no atom heavier than tellurium, r²SCAN's split-off energies were typically 5% under the measured ones (in Carrier and Wei, arXiv:cond-mat/0403409), while its gaps are usually too narrow, and its spin splittings have had only one test against measurement (Sakano et al., arXiv:1205.3005)."}, "notes": ["The bands, and so the gap, were made self-consistent with spin–orbit coupling, with no atom moved.", "Coordinates of k are in the reciprocal axes of the conventional cell.", "The remaining notes are on the crystal's structure and ground state.", "In a crystal of molecules, the gap in r²SCAN+rVV10 was typically 35 to 45% narrower than by G₀W₀ in our tests."], "values": {"r²SCAN_gap_without_the_coupling_eV": 5.23, "r²SCAN_gap_with_the_coupling_eV": 5.23, "valence_top_at": "zone-boundary point k = (0, 0.5, 0)", "conduction_bottom_at": "near k = (0, 0.33, 0)", "valence_spin_splitting_meV": 0, "valence_spin_splitting_coefficient_α_eV_Å": "under 0.05", "conduction_spin_splitting_meV": 1}, "structure": {"cell": {"a": 10.162, "b": 5.463, "c": 11.269}, "sites": [["C", "4a", 0.0588, 0.0429, 0], ["C", "4a", 0.1395, 0.2241, 0.0722], ["C", "4a", 0.1509, 0.2912, 0.6766], ["C", "4a", 0.2255, 0.9181, 0.2133], ["H", "4a", 0.0189, 0.6881, 0.8821], ["H", "4a", 0.0657, 0.1957, 0.7123], ["H", "4a", 0.0825, 0.2998, 0.1456], ["H", "4a", 0.1226, 0.6334, 0.4245], ["H", "4a", 0.1205, 0.4191, 0.6078], ["H", "4a", 0.171, 0.3725, 0.0136], ["H", "4a", 0.1652, 0.7777, 0.1721], ["H", "4a", 0.1735, 0.0062, 0.2863], ["H", "4a", 0.1894, 0.0223, 0.5545], ["H", "4a", 0.2025, 0.3832, 0.7485], ["H", "4a", 0.1835, 0.8383, 0.746], ["O", "4a", 0.0305, 0.4157, 0.3239], ["O", "4a", 0.0583, 0.8954, 0.4773], ["O", "4a", 0.1135, 0.8485, 0.9683], ["O", "4a", 0.1488, 0.4744, 0.39], ["N", "4a", 0.2409, 0.1072, 0.623]], "relaxed_in": "r²SCAN+rVV10", "starting_structure": "a measured one from the Crystallography Open Database"}, "ground_state": {"method": "r²SCAN+rVV10", "program": "dft", "energy_above_hull_meV_per_atom": 275, "magnetic_order": "none"}, "notes_on_the_results": {"notes": ["Without the coupling, neither edge is a threefold level that lies clear of the other bands, so no split-off energy is given.", "Spins at the valence edge: the band's two branches lie within 1 meV of each other. Near the zone-boundary point k = (0, 0.5, 0) they have no splitting that is linear in k, or one with a coefficient under 0.05 eV Å. The fit gives about 0.006, which is too small to be resolved here.", "Spins at the conduction edge: the band's two branches lie within 1 meV of each other. The edge lies 0.192 Å⁻¹ from the zone-boundary point k = (0, 0.5, 0), where time reversal makes them meet, and 7.6 meV lower than the band there. That is more than the splitting, so the edge has been moved by something else, and no linear coefficient describes it.", "The remaining notes are on the crystal's structure and ground state.", "Its volume ends 8% smaller than in the measured structure from which it began. The calculation leaves out thermal and zero-point expansion."]}, "run_times": {"this_property": ["r²SCAN single point, 2 runs (80 atoms): 12 s (16 k-points) and 16 s (72 k-points) on 16 vCPUs.", "r²SCAN single point with band energies, 2 runs (80 atoms, 16 k-points): 21 s (bands at 13 k-points) and 70 s (bands at 54 k-points) on 16 vCPUs (Intel Xeon).", "r²SCAN+SOC single point with band energies (80 atoms, 16 k-points, with a search for the band edges over many further k-points): 5.7 min on 16 vCPUs (Intel Xeon).", "Together these used 2.0 vCPU-hours."]}}